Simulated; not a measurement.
{"formula": "CrFe2Ru", "space_group": "P4/mmm", "property": "orbital make-up of the electronic states", "method": {"name": "r²SCAN, with Löwdin's projections of the states", "program": "our DFT code", "known_error": "In our tests on 61 crystals, our DFT code and VASP agreed within 0.05 eV on a centre and 1 point on a share nine times in ten, but another choice of orbitals often changes a share by 10 to 60% of itself, and typically moves a centre by 0.1 eV, or by 0.3 for an early metal's d and 0.7 for a metal's p."}, "notes": ["Our DFT code projects the states on free atoms' orbitals, made orthogonal by Löwdin's method, and our own script averages over energy, so counts and shares are approximate.", "A shell's centre is the mean energy of the middle 80% of its filled states, over all its element's atoms, and its marks are the means around their 10% and 90% points. Its count includes its share of the bonds, so a formally empty shell has one too.", "Energies are from the Fermi level, and states are counted down to −12 eV, or −17 for Cr 3d. A shell may have gaps between its marks, so its centre is a mean and needn't be a level. Weight in a distant band can pull a mark far out, and the centre too.", "Densities of states are of both spins, and are converged to about 5%, except beside narrow peaks and in dips. Those at the Fermi level are averaged over about 0.1 eV, so beside a steep edge they take in its tail.", "The rest of the states lies in shells that aren't named, such as most elements' outer s, or in no orbital, as between the atoms. Most metals' empty p shells aren't projected on, so their neighbours' counts and shares take in part of that weight.", "The remaining notes are on the crystal's structure and ground state.", "r²SCAN puts the magnetic metals Cr, Fe and Co too low in energy beside many of their compounds, so one that has been made can seem unstable, most of all where that element is among its competing phases.", "r²SCAN can give a metal moments that are too large, or that the real one lacks, and can choose the wrong order."], "caution": "The crystal's structure or ground state is in some doubt; see the notes after the results.", "structure": {"cell": {"a": 3.726, "c": 3.684}, "sites": [["Cr", "1a", 0, 0, 0], ["Fe", "2e", 0, 0.5, 0.5], ["Ru", "1c", 0.5, 0.5, 0]], "relaxed_in": "r²SCAN", "starting_structure": "a calculated one from the Alexandria database"}, "values": {"filled_shells": {"Cr 3d": {"electrons_per_atom": 5.0, "centre_eV": -2.45, "lower_mark_eV": -4.5, "upper_mark_eV": -0.6}, "Fe 3d": {"electrons_per_atom": 6.6, "centre_eV": -2.93, "lower_mark_eV": -4.7, "upper_mark_eV": -0.7}, "Ru 4d": {"electrons_per_atom": 7.5, "centre_eV": -2.64, "lower_mark_eV": -4.8, "upper_mark_eV": -0.7}}, "states_at_the_fermi_level_per_eV_per_atom": 0.96, "mean_states_per_eV_per_atom_in_ranges_from_the_fermi_level": {"−1.5 to 0 eV": 1.2, "−0.3 to 0 eV": 1.08, "0 to 0.3 eV": 0.82, "0 to 1.5 eV": 0.77}, "shares_at_the_fermi_level_percent": {"Fe 3d": 49, "Ru 4d": 20, "Cr 3d": 20, "the rest": 11}, "states_at_the_fermi_level_per_eV_per_atom_of_its_element": {"Cr 3d": 0.76, "Fe 3d": 0.95, "Ru 4d": 0.77}}, "ground_state": {"method": "r²SCAN", "program": "our DFT code", "energy_above_hull_meV_per_atom": 99, "magnetic_order": "ferrimagnetic"}, "notes_on_the_results": {"notes": ["Within 1.5 eV of the Fermi level the density of states, per eV and atom and averaged over about 0.1 eV, is highest (1.50) at the upper end of that range. Within 1.5 eV of the Fermi level it is lowest (0.52) at +0.60 eV.", "The remaining notes are on the crystal's structure and ground state.", "The ground state leaves out spin–orbit coupling, which is strong on Ru, and can change or remove the moments, and with them the order and any gap."]}, "run_times": {"this_property": ["Our DFT code, r²SCAN single point with density of states (4 atoms, 10×10×10 k-mesh, 18×18×18 k-mesh for the density of states, spin-polarised): 64 s on 4 vCPUs (AMD EPYC)."]}}